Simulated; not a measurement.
{"formula": "La2RuIr3Ga4", "space_group": "P-4m2", "property": "Mössbauer parameters", "of": {"nucleus": "99Ru"}, "method": {"name": "r²SCAN", "program": "dft", "known_error": "In our tests its isomer shifts missed 11 measured ones by 0.06 mm/s on average, of a range of 1.9."}, "notes": ["The parameters are for atoms at rest. Velocities are for the γ ray of 89.4 keV. The coupling is eQVzz, for the excited level's tabulated quadrupole moment Q of +231 mb (Stone, IAEA, INDC(NDS)-0833, 2021).", "The isomer shift is against Ru metal, from the density at the nucleus by a straight line that is fitted to the measured shifts of 11 sites. Four of those are complex ions, which we calculated in salts of our own choice. We haven't compared this nucleus's calculated couplings with measured ones.", "Spin–orbit coupling is left out, which can move the gradients at and beside Ir. In our tests it moved some heavy elements' by next to nothing, and Bi's in Bi₂Se₃ by over half."], "structure": {"cell": {"a": 4.373, "c": 9.927}, "sites": [["La", "2g", 0, 0.5, 0.2321], ["Ru", "1a", 0, 0, 0], ["Ir", "1b", 0.5, 0.5, 0], ["Ir", "2g", 0, 0.5, 0.626], ["Ga", "1c", 0.5, 0.5, 0.5], ["Ga", "1d", 0, 0, 0.5], ["Ga", "2g", 0, 0.5, 0.879]], "relaxed_in": "r²SCAN", "starting_structure": "a calculated one from the Alexandria database"}, "values": {"sites": {"Ru": {"isomer_shift_mm_per_s": -0.39, "quadrupole_coupling_mm_per_s": 0.96, "Vzz_1e21_V_per_m2": 12.4, "asymmetry": 0, "Vzz_axis": "along c"}}}, "ground_state": {"method": "r²SCAN", "program": "dft", "energy_above_hull_meV_per_atom": 8, "magnetic_order": "none"}, "notes_on_the_results": {"notes": ["By Löwdin's projections, Ru's d orbitals hold 7.53 electrons, and dxy + dx²−y² − (dxz + dyz)/2 − dz² is −0.23, with z along the axis of Vzz. These counts move charge from anions to cations, so they compare only between sites with like neighbours, and to about 0.03 electron. A positive imbalance makes Vzz more positive, but uneven p orbitals, which aren't counted, often outweigh it."]}, "run_times": {"this_property": ["r²SCAN single point with electric field gradients (10 atoms, 2,028 k-points): 29 s on 16 vCPUs (AMD EPYC).", "r²SCAN single point with electric field gradients (10 atoms, 968 k-points): 48 s on 4 vCPUs (AMD EPYC).", "r²SCAN single point (10 atoms, 486 k-points): 51 s on 4 vCPUs (AMD EPYC).", "Together these used 14 vCPU-minutes."]}}